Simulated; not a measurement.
{"formula": "La2Ti2O7", "space_group": "P2_1", "property": "surface energy and band edges", "of": {"face": "(1 0 -1)", "termination": "O, with O at 0.46 Å beneath it as cut"}, "method": {"name": "r²SCAN on a slab, with HSE06 for the band edges that are marked so", "program": "dft", "known_error": "In our tests on ten faces, ionisation energies were on average 0.4 eV off in HSE06 and 0.8 in r²SCAN, and up to 1.1 and 1.7 too low (MgO), and seven faces' affinities 0.3 and 0.4 eV off on average, and up to 0.9 and 1.2; the surface energy is untested."}, "notes": ["The cut isn't flat, but goes round some atoms.", "The cut breaks 12.7 La–O (2.39 to 2.73 Å) and 7.6 Ti–O (1.98 to 2.28 Å) bonds per nm², for the two new faces together.", "The slab is bare and stoichiometric. A learned potential (PET-OMat) chose its cut and starting positions, from which r²SCAN relaxed it, with its middle held. A reconstruction may have been missed.", "The remaining notes are on the crystal's structure and ground state.", "In a wide-gap oxide of Ti, V, Nb, Ta, Mo or W, the gap in r²SCAN is typically 0 to 15% below the measured edge of absorption, by our tests."], "caution": "Some of these results are doubtful; see the notes after them.", "structure": {"cell": {"a": 7.784, "b": 5.564, "c": 13.078, "beta": 98.57}, "sites": [["La", "2a", 0.1474, 0, 0.0819], ["La", "2a", 0.2267, 0.5906, 0.4026], ["La", "2a", 0.2792, 0.0963, 0.6148], ["La", "2a", 0.3505, 0.5429, 0.8894], ["Ti", "2a", 0.0318, 0.5845, 0.6193], ["Ti", "2a", 0.0775, 0.0533, 0.8225], ["Ti", "2a", 0.4168, 0.5491, 0.1741], ["Ti", "2a", 0.4726, 0.0858, 0.379], ["O", "2a", 0.0334, 0.3308, 0.5178], ["O", "2a", 0.0297, 0.8959, 0.686], ["O", "2a", 0.0864, 0.7929, 0.9076], ["O", "2a", 0.1033, 0.3861, 0.7266], ["O", "2a", 0.1216, 0.2734, 0.9303], ["O", "2a", 0.1741, 0.6319, 0.1952], ["O", "2a", 0.2233, 0.0508, 0.3924], ["O", "2a", 0.2733, 0.6612, 0.5932], ["O", "2a", 0.3274, 0.0217, 0.8084], ["O", "2a", 0.3834, 0.2782, 0.1028], ["O", "2a", 0.4033, 0.7633, 0.0611], ["O", "2a", 0.4381, 0.4001, 0.3154], ["O", "2a", 0.476, 0.3302, 0.5197], ["O", "2a", 0.4897, 0.8919, 0.2704]], "relaxed_in": "r²SCAN", "starting_structure": "a measured one from the Crystallography Open Database", "slab": {"atoms": 132, "thickness_A": 21.3, "surface_cell": {"a": 5.56, "b": 14.19, "gamma": 90.0}}}, "values": {"surface_energy_J_per_m2": 1.13, "ionisation_energy_eV": 6.1, "electron_affinity_eV": 2.79, "ionisation_energy_hse06_eV": 6.81, "electron_affinity_hse06_eV": 2.32, "gap_at_face_eV": 3.31, "tensile_surface_stress_averaged_over_directions_N_per_m": 0.3, "outer_atoms_move_out_from_slab_middle_A": {"O": -0.05}}, "ground_state": {"method": "r²SCAN", "program": "dft", "energy_above_hull_meV_per_atom": 0, "magnetic_order": "none"}, "notes_on_the_results": {"notes": ["Relaxing moves O atoms by up to 1.0 Å, so the values are of a face that has rearranged, and may no longer end as it was cut."]}, "run_times": {"this_property": ["The learned potential PET-OMat, first guess at the structure, which DFT may not use (44 atoms): 16 s on 4 vCPUs (Intel Xeon).", "The learned potential PET-OMat, screening and relaxations of candidate slabs, 4 runs: from 2.0 min (at most 128 atoms, 1 face) to 7.7 min (at most 200 atoms, 8 faces) on 16 vCPUs, summing to 18 min.", "r²SCAN relaxation in a fixed cell, 6 runs (cell with vacuum): from 27 s (44 atoms, 9 k-points, 6 steps) to 3.5 min (132 atoms, 6 k-points, 9 steps) on 16 vCPUs (AMD EPYC), summing to 11 min.", "r²SCAN single point, 11 runs: from 18 s (88 atoms, 3 k-points, cell with vacuum) to 3.2 min (132 atoms, 8 k-points, cell with vacuum) on 16 vCPUs, summing to 10 min.", "r²SCAN single point (44 atoms, 6 k-points, cell with vacuum): 31 s on 4 vCPUs (AMD EPYC).", "r²SCAN single point with band energies, 4 runs: from 14 s (44 atoms, 18 k-points, bands at 1 k-point) to 4.5 min (132 atoms, 8 k-points, bands at 18 k-points, cell with vacuum) on 16 vCPUs (AMD EPYC), summing to 11 min.", "r²SCAN single point with band energies (44 atoms, 12 k-points, bands at 1 k-point): 34 s on 4 vCPUs (AMD EPYC).", "HSE06 single point with band energies (44 atoms, 12 k-points, bands at 1 k-point): 84 s on 16 vCPUs (AMD EPYC).", "HSE06 single point, 2 runs (cell with vacuum): 11 min (44 atoms, 6 k-points) and 49 min (88 atoms, 3 k-points) on 16 vCPUs (AMD EPYC).", "HSE06 single point (88 atoms, 3 k-points, cell with vacuum): 33 min on 32 vCPUs (AMD EPYC).", "Together these used 47 vCPU-hours.", "These runs were for 3 cuts of its faces together."]}}